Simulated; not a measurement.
{"material": "amorphous Mg₀.₈Ta₀.₂O₁.₃ on SiGe₃", "family": "amorphous insulators on silicon, germanium and other cubic channels", "design": {"channel": "SiGe3", "host": "Mg", "guest": "Ta", "share": 0.2, "nitrogen": 0}, "what": "one periodic stack of amorphous Mg₀.₈Ta₀.₂O₁.₃ and SiGe₃(001), with two interfaces", "formula": "Mg48Ta12Ge64O94Si24", "method": "A stack is periodic, with two abrupt interfaces on SiGe₃(001), and has no native oxide, interlayer, hydrogen or fixed charge. The insulator has just enough extra anions to take the electrons of the faces' cut bonds. The channel is an unstrained, ordered cell of eight atoms, and not a random alloy. The insulator was melted and quenched between the faces by the learned potential PET-MAD, with every mass set to 25 u, under restraints that keep the channel whole, its back bonds free of anions, the anions apart and the film unpolarised. Then r²SCAN relaxed it for up to about eight steps at one k-point, with the channel's inner planes held, and lined up the two sides by the potentials at their atoms. The insulator's edges are medians over 6 cells of the glass alone, which PET-MAD quenched and r²SCAN relaxed. They are from PBE0 with 1/ε∞ of exact exchange, in one snapshot of PET-MAD's zero-point and 300 K vibrations. The channel's edges are HSE06's at r²SCAN's lattice, with the valence edge raised as spin–orbit coupling raises r²SCAN's. The code is our DFT code, but for the channel's lattice and spin–orbit shift and the glass's ε∞, which are VASP's.", "check_against_measurements": {"summary": "This method failed its check, against internal photoemission from one group on 12 channels and photoemission from seven groups on silicon. Between channels, a change in the insulator's conduction edge over the channel's valence edge was 0.68 eV off (root mean square), where 0.5 was allowed and predicting no change gives 0.70. A change of insulator was 0.69 eV off for electrons, against 0.64, and 0.87 for holes, against 0.92. Without silica, both were about twice as far off as predicting no change. Against internal photoemission, the conduction edges of insulators other than silica lay 0.5 eV too low on silicon, on average, and 0.5 eV too high on germanium. Barriers for holes were 0.7 eV too high on average, and Al₂O₃'s and HfO₂'s on silicon 0.9 to 2.3 eV too high. Nine of the alloy channels weren't compared, SiGe among them. The channel's gap, which the barrier for electrons subtracts, is unchecked, as are the density, the permittivity and the bonds.", "properties": {}}, "caveats": ["The potential feels no long-range field, and it sets where the ions near the interface end up, and so the interface's dipole. Melting eight pairs again in r²SCAN moved their mean barriers by up to 0.7 eV, and the standard errors leave that out.", "A stack has a gap if r²SCAN gives it over 0.3 eV at its one k-point. The others are averaged in, and the mean is unsound if they are the majority.", "By our own rule, a cell is partly crystallised if its cations' strongest Bragg peak is over half a perfect crystal's. Glassy ones have 0.15 to 0.4 of it, and some lie between.", "The hybrid's gaps of these glasses can miss those of real films by about 2 eV either way. Silica's is 9.9 eV against a measured 8.9 (Afanas'ev and Stesmans, 2000)."], "this_stack": {"electron_barrier_ev": 2.433, "hole_barrier_ev": 2.887, "r2scan_gap_at_one_k_point_ev": 1.257}, "mean_of_all_stacks": {"electron_barrier_ev": 2.367, "hole_barrier_ev": 2.953, "percent_with_a_gap": 100.0}, "partly_crystallised": false, "strongest_bragg_peak_of_the_cations": 0.2, "mean_atom_of_the_channel_faces": {"bonds_to_insulator_anions": 2.0, "bonds_to_insulator_cations": 0.188, "bonds_along_the_face": 0.0, "share_with_under_four_bonds": 0.0}, "largest_force_left_ev_angstrom": 0.105, "quench_ps": 14.4, "structure_from_learned_potential": {"lattice_angstrom": [[11.229, 0.0, 0.0], [0.0, 11.229, 0.0], [0.0, 0.0, 31.584]], "sites_fractional": [["Ge", 0.9968, 0.985, 0.4437], ["Ge", 0.2765, 0.2753, 0.4417], ["Ge", 0.9875, 0.4815, 0.4466], ["Ge", 0.2715, 0.7796, 0.4446], ["Ge", 0.5086, 0.9799, 0.44], ["Ge", 0.7707, 0.2678, 0.4447], ["Ge", 0.48, 0.4971, 0.4459], ["Ge", 0.7748, 0.7766, 0.4417], ["Ge", 0.3824, 0.1235, 0.401], ["Ge", 0.3619, 0.6224, 0.3997], ["Ge", 0.8772, 0.1238, 0.4005], ["Ge", 0.8762, 0.6204, 0.4013], ["Si", 0.1259, 0.378, 0.3994], ["Si", 0.1341, 0.882, 0.3982], ["Si", 0.6276, 0.3833, 0.403], ["Si", 0.6376, 0.8756, 0.3933], ["Si", 0.2532, 0.0047, 0.3556], ["Si", 0.245, 0.4981, 0.3552], ["Si", 0.7551, 0.0048, 0.3542], ["Si", 0.7479, 0.5016, 0.357], ["Ge", 0.0035, 0.2497, 0.3565], ["Ge", 0.0047, 0.7503, 0.3574], ["Ge", 0.5072, 0.2549, 0.3575], ["Ge", 0.5002, 0.7466, 0.3561], ["Ge", 0.1264, 0.1236, 0.3111], ["Ge", 0.3736, 0.3764, 0.3111], ["Ge", 0.1264, 0.6236, 0.3111], ["Ge", 0.3736, 0.8764, 0.3111], ["Ge", 0.6264, 0.1236, 0.3111], ["Ge", 0.8736, 0.3764, 0.3111], ["Ge", 0.6264, 0.6236, 0.3111], ["Ge", 0.8736, 0.8764, 0.3111], ["Ge", 0.0014, 0.9986, 0.2657], ["Ge", 0.2486, 0.2514, 0.2657], ["Ge", 0.0014, 0.4986, 0.2657], ["Ge", 0.2486, 0.7514, 0.2657], ["Ge", 0.5014, 0.9986, 0.2657], ["Ge", 0.7486, 0.2514, 0.2657], ["Ge", 0.5014, 0.4986, 0.2657], ["Ge", 0.7486, 0.7514, 0.2657], ["Ge", 0.3736, 0.1236, 0.2212], ["Ge", 0.3736, 0.6236, 0.2212], ["Ge", 0.8736, 0.1236, 0.2212], ["Ge", 0.8736, 0.6236, 0.2212], ["Si", 0.1264, 0.3764, 0.2212], ["Si", 0.1264, 0.8764, 0.2212], ["Si", 0.6264, 0.3764, 0.2212], ["Si", 0.6264, 0.8764, 0.2212], ["Si", 0.2486, 0.9986, 0.1778], ["Si", 0.2486, 0.4986, 0.1778], ["Si", 0.7486, 0.9986, 0.1778], ["Si", 0.7486, 0.4986, 0.1778], ["Ge", 0.0014, 0.2514, 0.1778], ["Ge", 0.0014, 0.7514, 0.1778], ["Ge", 0.5014, 0.2514, 0.1778], ["Ge", 0.5014, 0.7514, 0.1778], ["Ge", 0.1264, 0.1236, 0.1333], ["Ge", 0.3736, 0.3764, 0.1333], ["Ge", 0.1264, 0.6236, 0.1333], ["Ge", 0.3736, 0.8764, 0.1333], ["Ge", 0.6264, 0.1236, 0.1333], ["Ge", 0.8736, 0.3764, 0.1333], ["Ge", 0.6264, 0.6236, 0.1333], ["Ge", 0.8736, 0.8764, 0.1333], ["Ge", 0.001, 0.0031, 0.0893], ["Ge", 0.2433, 0.2529, 0.0874], ["Ge", 0.0008, 0.5026, 0.0842], ["Ge", 0.247, 0.7502, 0.0872], ["Ge", 0.5101, 0.9932, 0.0871], ["Ge", 0.7466, 0.2517, 0.0871], ["Ge", 0.5026, 0.5013, 0.0872], ["Ge", 0.7518, 0.7468, 0.0834], ["Ge", 0.38, 0.126, 0.0488], ["Ge", 0.3645, 0.6134, 0.0427], ["Ge", 0.87, 0.1177, 0.0444], ["Ge", 0.879, 0.6238, 0.034], ["Si", 0.1241, 0.3763, 0.0393], ["Si", 0.1321, 0.8907, 0.0459], ["Si", 0.6378, 0.3903, 0.0424], ["Si", 0.6292, 0.8708, 0.0373], ["Si", 0.2795, 0.9896, 0.0043], ["Si", 0.2686, 0.471, 0.9952], ["Si", 0.7828, 0.9731, 0.9974], ["Si", 0.7674, 0.4792, 0.9889], ["Ge", 0.972, 0.2647, 0.9991], ["Ge", 0.0075, 0.7842, 0.9969], ["Ge", 0.4901, 0.2714, 0.0077], ["Ge", 0.4691, 0.7577, 0.9981], ["O", 0.0636, 0.0332, 0.4906], ["Mg", 0.0651, 0.1904, 0.5231], ["Mg", 0.8502, 0.8333, 0.5284], ["Ta", 0.6907, 0.0335, 0.7531], ["O", 0.7516, 0.4593, 0.8509], ["O", 0.2294, 0.2262, 0.4928], ["O", 0.3384, 0.2471, 0.5842], ["O", 0.3706, 0.2661, 0.8005], ["Mg", 0.0702, 0.2518, 0.6811], ["Ta", 0.4465, 0.9429, 0.5881], ["O", 0.4855, 0.7039, 0.9454], ["O", 0.9744, 0.6195, 0.7876], ["O", 0.5598, 0.6469, 0.6969], ["O", 0.8079, 0.7317, 0.5829], ["Ta", 0.0767, 0.2569, 0.8924], ["O", 0.8845, 0.8813, 0.9765], ["O", 0.351, 0.8258, 0.7096], ["O", 0.8719, 0.0197, 0.6387], ["O", 0.9184, 0.2647, 0.641], ["O", 0.2335, 0.5424, 0.9523], ["Ta", 0.9698, 0.6885, 0.597], ["O", 0.8939, 0.8721, 0.4624], ["Mg", 0.9199, 0.5107, 0.8359], ["O", 0.8189, 0.0829, 0.7978], ["O", 0.5395, 0.5743, 0.8377], ["O", 0.9892, 0.859, 0.7864], ["O", 0.2897, 0.9648, 0.5629], ["O", 0.7067, 0.51, 0.6579], ["O", 0.14, 0.3552, 0.5511], ["Mg", 0.619, 0.7273, 0.8194], ["Mg", 0.5271, 0.5145, 0.5429], ["Mg", 0.6289, 0.1291, 0.9213], ["Ta", 0.7377, 0.0018, 0.8435], ["O", 0.3565, 0.8736, 0.9869], ["O", 0.8281, 0.9778, 0.7211], ["O", 0.017, 0.7804, 0.546], ["Mg", 0.5334, 0.5192, 0.6464], ["Mg", 0.3493, 0.1817, 0.9387], ["Mg", 0.1255, 0.6415, 0.9127], ["O", 0.5916, 0.0609, 0.8041], ["O", 0.0025, 0.1976, 0.9489], ["Mg", 0.8886, 0.0742, 0.9181], ["O", 0.9249, 0.2613, 0.5531], ["O", 0.2319, 0.2956, 0.9155], ["O", 0.759, 0.157, 0.8786], ["O", 0.1438, 0.8801, 0.8656], ["O", 0.8781, 0.4749, 0.7128], ["O", 0.5978, 0.3655, 0.5496], ["O", 0.3674, 0.3645, 0.9864], ["O", 0.5227, 0.5936, 0.4868], ["O", 0.2159, 0.748, 0.7965], ["O", 0.371, 0.5458, 0.756], ["Mg", 0.5434, 0.8231, 0.9037], ["Mg", 0.5571, 0.3075, 0.7073], ["O", 0.1455, 0.6245, 0.7088], ["O", 0.0974, 0.7792, 0.9501], ["Mg", 0.8504, 0.7611, 0.8928], ["O", 0.7491, 0.0535, 0.957], ["Ta", 0.2972, 0.8305, 0.8426], ["O", 0.8088, 0.7261, 0.7064], ["Ta", 0.305, 0.3937, 0.7645], ["Ta", 0.2947, 0.339, 0.538], ["O", 0.1817, 0.12, 0.6658], ["Ta", 0.7153, 0.5853, 0.7135], ["O", 0.6579, 0.4204, 0.743], ["O", 0.7253, 0.8714, 0.8022], ["O", 0.1425, 0.3731, 0.7508], ["Mg", 0.1526, 0.5503, 0.6509], ["Mg", 0.857, 0.4322, 0.6532], ["O", 0.3352, 0.983, 0.8149], ["Mg", 0.8226, 0.3021, 0.8519], ["O", 0.7186, 0.7545, 0.493], ["O", 0.2184, 0.7764, 0.4964], ["Ta", 0.3333, 0.3273, 0.8621], ["O", 0.9814, 0.6541, 0.8759], ["O", 0.9745, 0.3787, 0.881], ["O", 0.8655, 0.9305, 0.8751], ["O", 0.2876, 0.4603, 0.8248], ["O", 0.0953, 0.0889, 0.7881], ["Mg", 0.8478, 0.7537, 0.7714], ["O", 0.9042, 0.3494, 0.7992], ["Mg", 0.9876, 0.0134, 0.749], ["Mg", 0.1376, 0.649, 0.5264], ["Mg", 0.3397, 0.6087, 0.595], ["O", 0.4252, 0.4293, 0.8939], ["O", 0.0636, 0.0892, 0.5765], ["Mg", 0.3818, 0.6074, 0.8159], ["O", 0.8808, 0.3717, 0.4659], ["O", 0.5041, 0.8204, 0.5526], ["O", 0.9921, 0.7732, 0.644], ["Mg", 0.6656, 0.0737, 0.5301], ["Mg", 0.6497, 0.4881, 0.8017], ["O", 0.7286, 0.1843, 0.5856], ["O", 0.5139, 0.1904, 0.9606], ["Mg", 0.7584, 0.3092, 0.54], ["O", 0.5113, 0.3386, 0.6473], ["Mg", 0.6508, 0.5542, 0.8886], ["O", 0.0092, 0.1142, 0.8749], ["O", 0.3482, 0.9807, 0.6401], ["O", 0.6831, 0.7329, 0.881], ["O", 0.604, 0.9829, 0.8841], ["Mg", 0.0299, 0.5209, 0.7411], ["O", 0.8638, 0.3725, 0.9813], ["O", 0.584, 0.9753, 0.4876], ["O", 0.1091, 0.9191, 0.7106], ["O", 0.0605, 0.5442, 0.4882], ["O", 0.4494, 0.7851, 0.8121], ["Ta", 0.2562, 0.9849, 0.6924], ["Mg", 0.3292, 0.6433, 0.707], ["Mg", 0.2254, 0.0937, 0.604], ["O", 0.3783, 0.38, 0.4697], ["O", 0.8262, 0.9988, 0.5479], ["Mg", 0.2231, 0.8958, 0.9262], ["Mg", 0.1418, 0.9167, 0.5325], ["Mg", 0.4237, 0.9121, 0.7642], ["O", 0.5257, 0.0786, 0.572], ["O", 0.3332, 0.0576, 0.7364], ["Mg", 0.0274, 0.3562, 0.5983], ["O", 0.7108, 0.6353, 0.7748], ["O", 0.7043, 0.5271, 0.9479], ["Mg", 0.0368, 0.2509, 0.7827], ["Mg", 0.0558, 0.7313, 0.8258], ["O", 0.5191, 0.6087, 0.5938], ["O", 0.1677, 0.261, 0.8403], ["O", 0.2826, 0.6773, 0.8765], ["O", 0.9575, 0.5215, 0.6126], ["O", 0.4161, 0.1823, 0.8792], ["Mg", 0.8428, 0.1405, 0.6825], ["Mg", 0.8742, 0.8684, 0.6739], ["O", 0.3805, 0.8982, 0.8923], ["O", 0.4166, 0.8485, 0.4532], ["Mg", 0.5214, 0.8187, 0.6868], ["O", 0.5556, 0.8644, 0.6298], ["O", 0.575, 0.9318, 0.7303], ["O", 0.1568, 0.6362, 0.5906], ["Mg", 0.3795, 0.5832, 0.9169], ["O", 0.9541, 0.2016, 0.7256], ["Mg", 0.5427, 0.7804, 0.4955], ["Mg", 0.5563, 0.2521, 0.5948], ["Mg", 0.2624, 0.1215, 0.7911], ["Ta", 0.8846, 0.1104, 0.5879], ["Mg", 0.822, 0.3308, 0.7456], ["Mg", 0.1156, 0.7697, 0.7445], ["Mg", 0.4643, 0.0386, 0.8512], ["Mg", 0.0298, 0.985, 0.8335], ["O", 0.6883, 0.178, 0.7197], ["O", 0.2415, 0.0497, 0.959], ["O", 0.151, 0.3742, 0.647], ["O", 0.3794, 0.3252, 0.7169], ["O", 0.3454, 0.4954, 0.5467], ["O", 0.7209, 0.2037, 0.4912], ["Mg", 0.6281, 0.7419, 0.5932], ["O", 0.3389, 0.5455, 0.6531], ["Mg", 0.3315, 0.358, 0.6551]]}, "structure_after_r2scan": {"lattice_angstrom": [[11.229, 0.0, 0.0], [0.0, 11.229, 0.0], [0.0, 0.0, 31.584]], "sites_fractional": [["Ge", 0.9914, 0.9838, 0.4434], ["Ge", 0.2718, 0.2727, 0.4421], ["Ge", 0.9859, 0.4784, 0.4463], ["Ge", 0.2675, 0.7781, 0.4439], ["Ge", 0.503, 0.9778, 0.4401], ["Ge", 0.7671, 0.267, 0.4452], ["Ge", 0.4759, 0.4929, 0.4462], ["Ge", 0.7707, 0.7767, 0.441], ["Ge", 0.3791, 0.1231, 0.4017], ["Ge", 0.3598, 0.6201, 0.4001], ["Ge", 0.8725, 0.1233, 0.4009], ["Ge", 0.8743, 0.62, 0.402], ["Si", 0.1248, 0.3771, 0.3996], ["Si", 0.1311, 0.8823, 0.3983], ["Si", 0.626, 0.3827, 0.4036], ["Si", 0.6334, 0.8767, 0.3933], ["Si", 0.2517, 0.0038, 0.3554], ["Si", 0.244, 0.497, 0.3547], ["Si", 0.7533, 0.0033, 0.3537], ["Si", 0.7472, 0.501, 0.3568], ["Ge", 0.002, 0.2482, 0.3564], ["Ge", 0.0033, 0.7495, 0.3571], ["Ge", 0.5057, 0.2538, 0.3576], ["Ge", 0.4984, 0.7453, 0.3559], ["Ge", 0.1264, 0.1236, 0.3111], ["Ge", 0.3736, 0.3764, 0.3111], ["Ge", 0.1264, 0.6236, 0.3111], ["Ge", 0.3736, 0.8764, 0.3111], ["Ge", 0.6264, 0.1236, 0.3111], ["Ge", 0.8736, 0.3764, 0.3111], ["Ge", 0.6264, 0.6236, 0.3111], ["Ge", 0.8736, 0.8764, 0.3111], ["Ge", 0.0014, 0.9986, 0.2657], ["Ge", 0.2486, 0.2514, 0.2657], ["Ge", 0.0014, 0.4986, 0.2657], ["Ge", 0.2486, 0.7514, 0.2657], ["Ge", 0.5014, 0.9986, 0.2657], ["Ge", 0.7486, 0.2514, 0.2657], ["Ge", 0.5014, 0.4986, 0.2657], ["Ge", 0.7486, 0.7514, 0.2657], ["Ge", 0.3736, 0.1236, 0.2212], ["Ge", 0.3736, 0.6236, 0.2212], ["Ge", 0.8736, 0.1236, 0.2212], ["Ge", 0.8736, 0.6236, 0.2212], ["Si", 0.1264, 0.3764, 0.2212], ["Si", 0.1264, 0.8764, 0.2212], ["Si", 0.6264, 0.3764, 0.2212], ["Si", 0.6264, 0.8764, 0.2212], ["Si", 0.2486, 0.9986, 0.1778], ["Si", 0.2486, 0.4986, 0.1778], ["Si", 0.7486, 0.9986, 0.1778], ["Si", 0.7486, 0.4986, 0.1778], ["Ge", 0.0014, 0.2514, 0.1778], ["Ge", 0.0014, 0.7514, 0.1778], ["Ge", 0.5014, 0.2514, 0.1778], ["Ge", 0.5014, 0.7514, 0.1778], ["Ge", 0.1264, 0.1236, 0.1333], ["Ge", 0.3736, 0.3764, 0.1333], ["Ge", 0.1264, 0.6236, 0.1333], ["Ge", 0.3736, 0.8764, 0.1333], ["Ge", 0.6264, 0.1236, 0.1333], ["Ge", 0.8736, 0.3764, 0.1333], ["Ge", 0.6264, 0.6236, 0.1333], ["Ge", 0.8736, 0.8764, 0.1333], ["Ge", 0.001, 0.003, 0.09], ["Ge", 0.2432, 0.2526, 0.088], ["Ge", 0.9998, 0.5024, 0.085], ["Ge", 0.2474, 0.7498, 0.088], ["Ge", 0.5089, 0.9931, 0.0877], ["Ge", 0.7441, 0.253, 0.0881], ["Ge", 0.5009, 0.5014, 0.0878], ["Ge", 0.7524, 0.746, 0.0844], ["Ge", 0.3788, 0.1258, 0.0489], ["Ge", 0.3614, 0.6115, 0.0433], ["Ge", 0.8661, 0.1173, 0.0465], ["Ge", 0.8788, 0.6244, 0.0347], ["Si", 0.1207, 0.3738, 0.0404], ["Si", 0.1337, 0.8906, 0.0469], ["Si", 0.6339, 0.3895, 0.0427], ["Si", 0.6269, 0.8674, 0.0387], ["Si", 0.2807, 0.9867, 0.0049], ["Si", 0.2629, 0.4701, 0.9964], ["Si", 0.7783, 0.9729, 0.0004], ["Si", 0.7656, 0.4797, 0.9914], ["Ge", 0.9667, 0.2621, 0.0019], ["Ge", 0.0072, 0.7865, 0.999], ["Ge", 0.4866, 0.2716, 0.0076], ["Ge", 0.4686, 0.7525, 0.9993], ["O", 0.055, 0.0322, 0.4909], ["Mg", 0.0522, 0.19, 0.5234], ["Mg", 0.8412, 0.8312, 0.528], ["Ta", 0.6764, 0.0291, 0.7541], ["O", 0.7382, 0.4591, 0.8522], ["O", 0.2217, 0.2236, 0.4928], ["O", 0.3282, 0.2408, 0.5854], ["O", 0.3473, 0.2599, 0.8011], ["Mg", 0.0569, 0.2469, 0.6818], ["Ta", 0.4348, 0.9369, 0.5871], ["O", 0.4783, 0.6992, 0.9462], ["O", 0.9613, 0.6177, 0.7889], ["O", 0.5528, 0.646, 0.6974], ["O", 0.7968, 0.7241, 0.5817], ["Ta", 0.0588, 0.2565, 0.8953], ["O", 0.884, 0.8847, 0.9812], ["O", 0.3351, 0.8179, 0.7092], ["O", 0.8616, 0.017, 0.6405], ["O", 0.9053, 0.2606, 0.6423], ["O", 0.2266, 0.5426, 0.954], ["Ta", 0.9593, 0.6845, 0.5961], ["O", 0.8891, 0.8708, 0.4625], ["Mg", 0.9076, 0.5073, 0.8371], ["O", 0.8075, 0.0805, 0.7991], ["O", 0.5265, 0.5729, 0.8409], ["O", 0.9759, 0.8587, 0.7883], ["O", 0.2786, 0.9612, 0.5617], ["O", 0.6953, 0.5061, 0.6592], ["O", 0.1307, 0.3467, 0.5523], ["Mg", 0.6063, 0.725, 0.8206], ["Mg", 0.5141, 0.5101, 0.544], ["Mg", 0.6231, 0.1235, 0.9232], ["Ta", 0.7265, 0.9997, 0.8445], ["O", 0.3635, 0.8746, 0.9897], ["O", 0.8147, 0.9733, 0.7232], ["O", 0.0078, 0.7764, 0.5453], ["Mg", 0.5223, 0.5168, 0.6475], ["Mg", 0.3385, 0.1863, 0.9396], ["Mg", 0.1182, 0.6424, 0.9135], ["O", 0.582, 0.0611, 0.806], ["O", 0.9916, 0.1917, 0.9522], ["Mg", 0.8792, 0.0689, 0.9194], ["O", 0.9127, 0.2597, 0.555], ["O", 0.2138, 0.2953, 0.9178], ["O", 0.7505, 0.1539, 0.8806], ["O", 0.1326, 0.877, 0.8658], ["O", 0.8652, 0.4699, 0.7141], ["O", 0.5839, 0.3607, 0.5515], ["O", 0.3613, 0.3635, 0.9876], ["O", 0.5152, 0.5881, 0.488], ["O", 0.2019, 0.7448, 0.7967], ["O", 0.3572, 0.5427, 0.7554], ["Mg", 0.5321, 0.8223, 0.905], ["Mg", 0.5447, 0.3049, 0.7084], ["O", 0.1281, 0.6213, 0.7089], ["O", 0.0922, 0.7813, 0.9512], ["Mg", 0.8397, 0.7583, 0.8927], ["O", 0.7413, 0.0493, 0.9595], ["Ta", 0.286, 0.8249, 0.8423], ["O", 0.8045, 0.7215, 0.7083], ["Ta", 0.2897, 0.3911, 0.7644], ["Ta", 0.2855, 0.3324, 0.539], ["O", 0.1665, 0.1133, 0.6657], ["Ta", 0.7061, 0.5828, 0.7146], ["O", 0.6453, 0.4175, 0.7445], ["O", 0.7126, 0.8679, 0.8042], ["O", 0.1274, 0.3726, 0.7512], ["Mg", 0.1363, 0.5447, 0.6507], ["Mg", 0.8453, 0.4284, 0.654], ["O", 0.3249, 0.9773, 0.8143], ["Mg", 0.8068, 0.3016, 0.8536], ["O", 0.7129, 0.7514, 0.4918], ["O", 0.2104, 0.7726, 0.4953], ["Ta", 0.3116, 0.3229, 0.8624], ["O", 0.9716, 0.6516, 0.8775], ["O", 0.9496, 0.3738, 0.8859], ["O", 0.8536, 0.9279, 0.8769], ["O", 0.2777, 0.4581, 0.8244], ["O", 0.0854, 0.0893, 0.7898], ["Mg", 0.8347, 0.7531, 0.7727], ["O", 0.8915, 0.3475, 0.8013], ["Mg", 0.9737, 0.0151, 0.7508], ["Mg", 0.1302, 0.6461, 0.5262], ["Mg", 0.3269, 0.6034, 0.596], ["O", 0.4062, 0.4205, 0.895], ["O", 0.0509, 0.0876, 0.5772], ["Mg", 0.3721, 0.6026, 0.8152], ["O", 0.8827, 0.3654, 0.4653], ["O", 0.4968, 0.8167, 0.5516], ["O", 0.9816, 0.7723, 0.6423], ["Mg", 0.6569, 0.0729, 0.5308], ["Mg", 0.6355, 0.4865, 0.8033], ["O", 0.7165, 0.1796, 0.5864], ["O", 0.5059, 0.1936, 0.9595], ["Mg", 0.7456, 0.3068, 0.5422], ["O", 0.4986, 0.3364, 0.6486], ["Mg", 0.6436, 0.5544, 0.8908], ["O", 0.0051, 0.1074, 0.8781], ["O", 0.3301, 0.969, 0.639], ["O", 0.6721, 0.732, 0.8826], ["O", 0.5916, 0.9822, 0.8856], ["Mg", 0.0149, 0.519, 0.7419], ["O", 0.8612, 0.3724, 0.9846], ["O", 0.5777, 0.9763, 0.4877], ["O", 0.0888, 0.9141, 0.7107], ["O", 0.0542, 0.536, 0.4901], ["O", 0.4363, 0.7784, 0.8115], ["Ta", 0.2378, 0.9756, 0.6909], ["Mg", 0.3088, 0.6387, 0.707], ["Mg", 0.2131, 0.0884, 0.6036], ["O", 0.3745, 0.3763, 0.4699], ["O", 0.8157, 0.9949, 0.5491], ["Mg", 0.2083, 0.9021, 0.9243], ["Mg", 0.133, 0.9123, 0.5308], ["Mg", 0.4062, 0.9021, 0.763], ["O", 0.5146, 0.0736, 0.5729], ["O", 0.3176, 0.0471, 0.7345], ["Mg", 0.0167, 0.3514, 0.599], ["O", 0.6976, 0.6329, 0.7761], ["O", 0.703, 0.5274, 0.9501], ["Mg", 0.0262, 0.2515, 0.7849], ["Mg", 0.0429, 0.7299, 0.8268], ["O", 0.5067, 0.6053, 0.5948], ["O", 0.1417, 0.2755, 0.8426], ["O", 0.2713, 0.6733, 0.8768], ["O", 0.9497, 0.5186, 0.6146], ["O", 0.3899, 0.1758, 0.8791], ["Mg", 0.8289, 0.1373, 0.6839], ["Mg", 0.873, 0.8663, 0.6762], ["O", 0.3686, 0.8931, 0.8924], ["O", 0.413, 0.8449, 0.4534], ["Mg", 0.5076, 0.8144, 0.687], ["O", 0.5397, 0.8594, 0.6298], ["O", 0.5606, 0.9268, 0.7318], ["O", 0.1467, 0.6327, 0.5904], ["Mg", 0.3708, 0.5794, 0.916], ["O", 0.9412, 0.1974, 0.7273], ["Mg", 0.5372, 0.7746, 0.4948], ["Mg", 0.5433, 0.247, 0.5963], ["Mg", 0.2535, 0.1121, 0.7877], ["Ta", 0.8738, 0.1067, 0.5893], ["Mg", 0.8098, 0.3273, 0.7474], ["Mg", 0.0986, 0.7657, 0.7452], ["Mg", 0.4511, 0.0362, 0.8517], ["Mg", 0.0202, 0.9838, 0.8345], ["O", 0.6735, 0.1733, 0.721], ["O", 0.239, 0.0464, 0.9602], ["O", 0.1391, 0.3684, 0.6479], ["O", 0.3658, 0.318, 0.7182], ["O", 0.3333, 0.4893, 0.5481], ["O", 0.7143, 0.2058, 0.4921], ["Mg", 0.617, 0.7379, 0.5935], ["O", 0.3251, 0.5411, 0.6539], ["Mg", 0.319, 0.3545, 0.6561]]}, "definitions": "The barrier for holes is the channel's valence edge less the insulator's, and that for electrons is the insulator's conduction edge less the channel's. By our own rule, the glass's valence edge passes over one filled level for every 20 anions, which in oxides usually puts it 0.2 to 0.7 eV under the highest, and with nitrogen can put it further. Its conduction edge passes over up to as many empty levels that are spread over fewer than ten atoms.", "run_times": ["r²SCAN and HSE06 on the channel's crystal in our DFT code (8 atoms): 227 s on 16 vCPUs (AMD EPYC).", "melt, quench and vibrations of the glass with PET-MAD, 6 runs (115 atoms): 1,229 to 3,295 s each on 4 vCPUs (AMD EPYC, Intel Xeon).", "r²SCAN relaxation of the glass in our DFT code, 6 runs (115 atoms): 214 to 335 s each on 16 vCPUs (AMD EPYC, Intel Xeon).", "levels of the glass in our DFT code, once with HSE06 and twice with dielectric-dependent PBE0, 6 runs (115 atoms): 270 to 458 s each on 16 vCPUs (AMD EPYC, Intel Xeon).", "melt and quench of the insulator on the channel with PET-MAD, 10 runs (242 atoms): 1,206 to 2,637 s each on 16 vCPUs (AMD EPYC).", "r²SCAN relaxation of the stack in our DFT code, 10 runs (242 atoms): 223 to 637 s each on 16 vCPUs (AMD EPYC, Intel Xeon)."]}